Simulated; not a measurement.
{"series": "on bare monoclinic HfO₂(-111): InMe₃ loses one Me after another, the first as it arrives from the gas", "what_changes": "the number of ligands already lost", "about": "These values are gathered from the members' own records, and the series may have further members that aren't given here. A pair of members is compared in the methods that have both. The methods disagree on it if two put it in opposite orders, each by more than any stated margin, and it's otherwise too close to tell if one is within that margin. Signs are counted likewise. A percentage is null where the mean size is within the margin. Agreement between methods doesn't show that they're right.", "quantities": [{"quantity": "the barrier from the lowest earlier minimum on the surface to the saddle, in eV", "methods_and_checks": [{"for": ["0"], "about": "Plane-wave PAW DFT on slabs in VASP 6.6.1, with no zero-point terms. A learned potential proposed the structures, r²SCAN+rVV10 converged them, and any other method is a single point on those. This sort of step missed our check against measurements. Against 2 measured activation energies of water's and methanol's sticking on Si(001), with zero-point terms added, r²SCAN+rVV10 was off by 0.45 eV on average (123% of their mean size), and too low in each. On the same structures the error was 0.27 eV (74%) in HSE06-D3(BJ), 0.33 eV (92%) in rev-vdW-DF2, 0.15 eV (40%) in RPBE. An apparent activation energy of sticking is only a rough measure of the saddle's energy from the gas. No precursor was checked. These checks, and any counts of repeated searches, are from calculations in our DFT code, another code. On our DFT code's structures for 81 cases, VASP's barriers and energies differed from that code's by a mean 0.016 eV in r²SCAN+rVV10 (1.4% of their mean size), by 0.009 eV or less in HSE06-D3(BJ) and RPBE (under 1%), and by 0.031 eV in rev-vdW-DF2 (3%). In the 38 quickest of 64 cases that were repeated whole, r²SCAN+rVV10's values differed by a median 0.013 eV (1%). But three of those searches ended with another path or site, and had values up to fourfold, or 1.5 eV, apart. RPBE has no dispersion term, so can put a state that dispersion binds, as it does a large adsorbed molecule, far too high. The methods' agreement is therefore also counted without it."}, {"for": ["1"], "about": "Plane-wave PAW DFT on slabs in VASP 6.6.1, with no zero-point terms. A learned potential proposed the structures, r²SCAN+rVV10 converged them, and any other method is a single point on those. This sort of step hasn't been checked against measurements. Where 17 of our saddles' energies from the gas were set against experiments, mostly for small molecules on silicon and metals, r²SCAN+rVV10 was off by 0.38 eV on average (70% of their mean size), and too low in 16. On the same structures the error was 0.30 eV (55%) in rev-vdW-DF2, 0.28 eV (51%) in RPBE. These checks, and any counts of repeated searches, are from calculations in our DFT code, another code. On our DFT code's structures for 81 cases, VASP's barriers and energies differed from that code's by a mean 0.016 eV in r²SCAN+rVV10 (1.4% of their mean size), by 0.009 eV or less in HSE06-D3(BJ) and RPBE (under 1%), and by 0.031 eV in rev-vdW-DF2 (3%). In the 38 quickest of 64 cases that were repeated whole, r²SCAN+rVV10's values differed by a median 0.013 eV (1%). But three of those searches ended with another path or site, and had values up to fourfold, or 1.5 eV, apart. RPBE has no dispersion term, so can put a state that dispersion binds, as it does a large adsorbed molecule, far too high. The methods' agreement is therefore also counted without it."}], "members": [{"member": "0", "note": "Its own record lists a doubt. Its saddle is very loose, or another motion's.", "r²SCAN+rVV10": 0.29, "HSE06-D3(BJ)": 0.23, "rev-vdW-DF2": 0.2, "RPBE": 0.09}, {"member": "1", "r²SCAN+rVV10": 1.1, "HSE06-D3(BJ)": 1.21, "rev-vdW-DF2": 1.14, "RPBE": 1.37}], "agreement": {"margin": 0.03, "all methods but RPBE": {"on_each_member's_sign": {"agree": 2, "disagree": 0}, "on_each_pair's_order": {"agree": 1, "disagree": 0}}, "all methods": {"on_each_member's_sign": {"agree": 2, "disagree": 0}, "on_each_pair's_order": {"agree": 1, "disagree": 0}}, "HSE06-D3(BJ) against r²SCAN+rVV10": {"on_each_member's_sign": {"agree": 2, "disagree": 0}, "on_each_pair's_order": {"agree": 1, "disagree": 0}, "mean_difference": 0.025, "mean_absolute_difference_as_percent_of_the_mean_size": 12.2, "mean_absolute_difference_in_changes_between_members_as_percent_of_their_mean_size": 21.0}, "rev-vdW-DF2 against r²SCAN+rVV10": {"on_each_member's_sign": {"agree": 2, "disagree": 0}, "on_each_pair's_order": {"agree": 1, "disagree": 0}, "mean_difference": -0.025, "mean_absolute_difference_as_percent_of_the_mean_size": 9.4, "mean_absolute_difference_in_changes_between_members_as_percent_of_their_mean_size": 16.0}, "RPBE against r²SCAN+rVV10": {"on_each_member's_sign": {"agree": 2, "disagree": 0}, "on_each_pair's_order": {"agree": 1, "disagree": 0}, "mean_difference": 0.035, "mean_absolute_difference_as_percent_of_the_mean_size": 33.8, "mean_absolute_difference_in_changes_between_members_as_percent_of_their_mean_size": 58.0}}}, {"quantity": "the largest rise on the whole way from the reactants to the products, any desorption included, in eV", "methods_and_checks": [{"for": ["0"], "about": "Plane-wave PAW DFT on slabs in VASP 6.6.1, with no zero-point terms. A learned potential proposed the structures, r²SCAN+rVV10 converged them, and any other method is a single point on those. This sort of step missed our check against measurements. Against 2 measured activation energies of water's and methanol's sticking on Si(001), with zero-point terms added, r²SCAN+rVV10 was off by 0.45 eV on average (123% of their mean size), and too low in each. On the same structures the error was 0.27 eV (74%) in HSE06-D3(BJ), 0.33 eV (92%) in rev-vdW-DF2, 0.15 eV (40%) in RPBE. An apparent activation energy of sticking is only a rough measure of the saddle's energy from the gas. No precursor was checked. These checks, and any counts of repeated searches, are from calculations in our DFT code, another code. On our DFT code's structures for 81 cases, VASP's barriers and energies differed from that code's by a mean 0.016 eV in r²SCAN+rVV10 (1.4% of their mean size), by 0.009 eV or less in HSE06-D3(BJ) and RPBE (under 1%), and by 0.031 eV in rev-vdW-DF2 (3%). In the 38 quickest of 64 cases that were repeated whole, r²SCAN+rVV10's values differed by a median 0.013 eV (1%). But three of those searches ended with another path or site, and had values up to fourfold, or 1.5 eV, apart. RPBE has no dispersion term, so can put a state that dispersion binds, as it does a large adsorbed molecule, far too high. The methods' agreement is therefore also counted without it."}, {"for": ["1"], "about": "Plane-wave PAW DFT on slabs in VASP 6.6.1, with no zero-point terms. A learned potential proposed the structures, r²SCAN+rVV10 converged them, and any other method is a single point on those. This sort of step hasn't been checked against measurements. Where 17 of our saddles' energies from the gas were set against experiments, mostly for small molecules on silicon and metals, r²SCAN+rVV10 was off by 0.38 eV on average (70% of their mean size), and too low in 16. On the same structures the error was 0.30 eV (55%) in rev-vdW-DF2, 0.28 eV (51%) in RPBE. These checks, and any counts of repeated searches, are from calculations in our DFT code, another code. On our DFT code's structures for 81 cases, VASP's barriers and energies differed from that code's by a mean 0.016 eV in r²SCAN+rVV10 (1.4% of their mean size), by 0.009 eV or less in HSE06-D3(BJ) and RPBE (under 1%), and by 0.031 eV in rev-vdW-DF2 (3%). In the 38 quickest of 64 cases that were repeated whole, r²SCAN+rVV10's values differed by a median 0.013 eV (1%). But three of those searches ended with another path or site, and had values up to fourfold, or 1.5 eV, apart. RPBE has no dispersion term, so can put a state that dispersion binds, as it does a large adsorbed molecule, far too high. The methods' agreement is therefore also counted without it."}], "members": [{"member": "0", "note": "Its own record lists a doubt. Its saddle is very loose, or another motion's.", "r²SCAN+rVV10": 0.29, "HSE06-D3(BJ)": 0.23, "rev-vdW-DF2": 0.2, "RPBE": 0.09}, {"member": "1", "r²SCAN+rVV10": 1.1, "HSE06-D3(BJ)": 1.21, "rev-vdW-DF2": 1.14, "RPBE": 1.37}], "agreement": {"margin": 0.03, "all methods but RPBE": {"on_each_member's_sign": {"agree": 2, "disagree": 0}, "on_each_pair's_order": {"agree": 1, "disagree": 0}}, "all methods": {"on_each_member's_sign": {"agree": 2, "disagree": 0}, "on_each_pair's_order": {"agree": 1, "disagree": 0}}, "HSE06-D3(BJ) against r²SCAN+rVV10": {"on_each_member's_sign": {"agree": 2, "disagree": 0}, "on_each_pair's_order": {"agree": 1, "disagree": 0}, "mean_difference": 0.025, "mean_absolute_difference_as_percent_of_the_mean_size": 12.2, "mean_absolute_difference_in_changes_between_members_as_percent_of_their_mean_size": 21.0}, "rev-vdW-DF2 against r²SCAN+rVV10": {"on_each_member's_sign": {"agree": 2, "disagree": 0}, "on_each_pair's_order": {"agree": 1, "disagree": 0}, "mean_difference": -0.025, "mean_absolute_difference_as_percent_of_the_mean_size": 9.4, "mean_absolute_difference_in_changes_between_members_as_percent_of_their_mean_size": 16.0}, "RPBE against r²SCAN+rVV10": {"on_each_member's_sign": {"agree": 2, "disagree": 0}, "on_each_pair's_order": {"agree": 1, "disagree": 0}, "mean_difference": 0.035, "mean_absolute_difference_as_percent_of_the_mean_size": 33.8, "mean_absolute_difference_in_changes_between_members_as_percent_of_their_mean_size": 58.0}}}, {"quantity": "the reaction energy, in eV", "methods_and_checks": [{"for": ["0"], "about": "Plane-wave PAW DFT on slabs in VASP 6.6.1, with no zero-point terms. A learned potential proposed the structures, r²SCAN+rVV10 converged them, and any other method is a single point on those. This sort of step missed our check against measurements. Against 2 measured activation energies of water's and methanol's sticking on Si(001), with zero-point terms added, r²SCAN+rVV10 was off by 0.45 eV on average (123% of their mean size), and too low in each. On the same structures the error was 0.27 eV (74%) in HSE06-D3(BJ), 0.33 eV (92%) in rev-vdW-DF2, 0.15 eV (40%) in RPBE. An apparent activation energy of sticking is only a rough measure of the saddle's energy from the gas. No precursor was checked. These checks, and any counts of repeated searches, are from calculations in our DFT code, another code. On our DFT code's structures for 81 cases, VASP's barriers and energies differed from that code's by a mean 0.016 eV in r²SCAN+rVV10 (1.4% of their mean size), by 0.009 eV or less in HSE06-D3(BJ) and RPBE (under 1%), and by 0.031 eV in rev-vdW-DF2 (3%). In the 38 quickest of 64 cases that were repeated whole, r²SCAN+rVV10's values differed by a median 0.013 eV (1%). But three of those searches ended with another path or site, and had values up to fourfold, or 1.5 eV, apart. RPBE has no dispersion term, so can put a state that dispersion binds, as it does a large adsorbed molecule, far too high. The methods' agreement is therefore also counted without it."}, {"for": ["1"], "about": "Plane-wave PAW DFT on slabs in VASP 6.6.1, with no zero-point terms. A learned potential proposed the structures, r²SCAN+rVV10 converged them, and any other method is a single point on those. This sort of step hasn't been checked against measurements. Where 17 of our saddles' energies from the gas were set against experiments, mostly for small molecules on silicon and metals, r²SCAN+rVV10 was off by 0.38 eV on average (70% of their mean size), and too low in 16. On the same structures the error was 0.30 eV (55%) in rev-vdW-DF2, 0.28 eV (51%) in RPBE. These checks, and any counts of repeated searches, are from calculations in our DFT code, another code. On our DFT code's structures for 81 cases, VASP's barriers and energies differed from that code's by a mean 0.016 eV in r²SCAN+rVV10 (1.4% of their mean size), by 0.009 eV or less in HSE06-D3(BJ) and RPBE (under 1%), and by 0.031 eV in rev-vdW-DF2 (3%). In the 38 quickest of 64 cases that were repeated whole, r²SCAN+rVV10's values differed by a median 0.013 eV (1%). But three of those searches ended with another path or site, and had values up to fourfold, or 1.5 eV, apart. RPBE has no dispersion term, so can put a state that dispersion binds, as it does a large adsorbed molecule, far too high. The methods' agreement is therefore also counted without it."}], "members": [{"member": "0", "note": "Its own record lists a doubt.", "r²SCAN+rVV10": -1.4, "HSE06-D3(BJ)": -1.52, "rev-vdW-DF2": -1.1, "RPBE": 0.09}, {"member": "1", "r²SCAN+rVV10": 1.08, "HSE06-D3(BJ)": 1.18, "rev-vdW-DF2": 1.12, "RPBE": 1.34}], "agreement": {"margin": 0.03, "all methods but RPBE": {"on_each_member's_sign": {"agree": 2, "disagree": 0}, "on_each_pair's_order": {"agree": 1, "disagree": 0}}, "all methods": {"on_each_member's_sign": {"agree": 1, "disagree": 1}, "on_each_pair's_order": {"agree": 1, "disagree": 0}}, "HSE06-D3(BJ) against r²SCAN+rVV10": {"on_each_member's_sign": {"agree": 2, "disagree": 0}, "on_each_pair's_order": {"agree": 1, "disagree": 0}, "mean_difference": -0.01, "mean_absolute_difference_as_percent_of_the_mean_size": 8.9, "mean_absolute_difference_in_changes_between_members_as_percent_of_their_mean_size": 8.9}, "rev-vdW-DF2 against r²SCAN+rVV10": {"on_each_member's_sign": {"agree": 2, "disagree": 0}, "on_each_pair's_order": {"agree": 1, "disagree": 0}, "mean_difference": 0.17, "mean_absolute_difference_as_percent_of_the_mean_size": 13.7, "mean_absolute_difference_in_changes_between_members_as_percent_of_their_mean_size": 10.5}, "RPBE against r²SCAN+rVV10": {"on_each_member's_sign": {"agree": 1, "disagree": 1}, "on_each_pair's_order": {"agree": 1, "disagree": 0}, "mean_difference": 0.875, "mean_absolute_difference_as_percent_of_the_mean_size": 70.6, "mean_absolute_difference_in_changes_between_members_as_percent_of_their_mean_size": 49.6}}}]}